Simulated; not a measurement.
{"formula": "PdTe2", "space_group": "P-3m1", "property": "relaxed structure and ground state", "method": {"name": "r²SCAN", "program": "ABINIT 10.8.3", "in_general": "The crystal is relaxed with density functional theory in ABINIT, a plane-wave PAW code, using r²SCAN, a meta-GGA functional, with spin. DFT starts from a learned potential's guess (PET-MAD or PET-OMat) where that lies near the starting structure, and from the starting structure too where the guess goes far. A few collinear magnetic orders are tried wherever a moment survives, and the relaxation keeps the starting symmetry unless such an order lowers it. All this is at 0 K, for perfectly ordered crystals, without zero-point energy, spin–orbit coupling, a Hubbard U or long-range dispersion forces. ABINIT's PAW files are the JTH set, which was made with PBE."}, "structure": {"cell": {"a": 4.086, "c": 5.202}, "sites": [["Pd", "1a", 0, 0, 0], ["Te", "2d", "1/3", "2/3", 0.2655]], "relaxed_in": "r²SCAN", "starting_structure": "a measured one from the Crystallography Open Database", "before_relaxation": {"space_group": "P-3m1", "cell": {"a": 4.024, "c": 5.113}, "sites": [["Pd", "1a", 0, 0, 0], ["Te", "2d", "1/3", "2/3", 0.2663]]}}, "values": {"volume_Å3_per_atom": 25.06, "density_g_per_cm3": 7.99, "formation_energy_eV_per_atom": -0.311, "band_gap_eV": 0.0, "magnetic_order": "none"}, "measured": ["Measured at 113 K: a = 4.024 Å and c = 5.113 Å (Pell et al., Acta Crystallographica C, 1996; COD 2004955). The relaxed volume is 4.9% larger. In the measured cell, the relaxed fractional coordinates put every atom within 0.01 Å of its measured place."], "notes_on_the_results": {"notes": ["Relaxed PdTe₂: space group P-3m1, 3 atoms in the primitive cell, 25.06 Å³ per atom, 7.99 g/cm³", "Neighbours: Pd has 6 Te at 2.73 Å [PdTe₆ octahedron, angles 83 to 97°]. Te has 3 Pd at 2.73 Å.", "The strongest bonds, judged by their lengths, form layers, and the shortest contact between those is Te–Te at 3.39 Å.", "Formation energy: −0.311 eV per atom, from fcc Pd (space group Fm-3m, ferromagnetic in r²SCAN, unlike the real metal; the moments lower it by about 10 meV per atom) and trigonal Te (space group P3_121).", "Magnetism: no moments. No lower state came from starting with parallel spins. The first, coarse run had moments, which died in the relaxation.", "Band gap (r²SCAN): none, so it is a metal. The density of states at the Fermi level, averaged over about 0.1 eV, is 0.49 per eV per atom."]}, "run_times": {"this_calculation": ["ABINIT, r²SCAN single point, 3 runs (3 atoms, light settings): from 51 s (384 k-points) to 2.6 min (384 k-points, spin-polarised) on 16 vCPUs (AMD EPYC), summing to 4.5 min.", "The learned potential PET-OMat, finite-difference Hessian to precondition DFT's relaxation, 3 runs (3 atoms): 7 to 9 s each on 4 vCPUs (AMD EPYC), summing to 24 s.", "ABINIT, r²SCAN relaxation, 3 runs (3 atoms): from 6.5 min (1,764 k-points, 4 steps) to 9.1 min (288 k-points, spin-polarised, 7 steps) on 16 vCPUs (AMD EPYC), summing to 24 min.", "ABINIT, r²SCAN single point with band energies (3 atoms, 800 k-points, bands at 208 k-points): 2.4 min on 16 vCPUs (AMD EPYC).", "Together these used 8.3 vCPU-hours."]}}